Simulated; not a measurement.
{"formula": "AgBi3O2(PO4)2", "space_group": "P1", "property": "point defect", "of": {"defect": "interstitial Ag"}, "method": {"name": "DD-RSH-CAM supercell at one k-point, with the atoms held where r²SCAN left them after a search in PBEsol, and corrected for its size", "program": "VASP 6.6.1, with our DFT code for the band gap and the permittivities, and pydefect 0.10.1 for the correction"}, "notes": ["Charges from +3 to −1 were calculated, in a supercell of 80 atoms whose images lie 10.8 Å apart. There, at one mean-value k-point, away from Γ, VASP relaxed ten defect structures with PBEsol, and then, with r²SCAN, the best at each charge that the defect held. A relaxation stops, often at its first step in the second functional, once it is predicted to gain under 4 meV more in the first or 8 meV in the second, and that gain is counted. One that runs out of steps may have up to 50 meV left. The size correction (after Kumagai and Oba) uses a static permittivity of 17 to 32 by axis.", "Where Ag has a partly filled d or f shell, its levels are less sure, since its structures and spins come from semilocal functionals, and a hybrid too can misplace such a shell.", "Each charge's spin was chosen at a k-point that splits degenerate levels, and in PBEsol unless another came close there, so a higher one may be the true one. Only its likeliest places were calculated, so a lower one may have been missed. Only the nearest neighbours are listed, so longer bonds may be left out.", "The remaining notes are on the crystal's structure and ground state.", "r²SCAN puts Cu's and Ag's filled d levels too high, so such a compound's gap is typically 0.8 to 1.5 eV too narrow, and can close.", "With spin–orbit coupling a gap in r²SCAN is usually too narrow, so it needn't be nearer the real one than the gap without."], "caution": "Some of these results are doubtful; see the notes after them.", "structure": {"cell": {"a": 5.673, "b": 6.636, "c": 6.885, "alpha": 105.64, "beta": 109.56, "gamma": 99.34}, "sites": [["Ag", "1a", 0, 0, 0], ["Bi", "1a", 0.18, 0.5857, 0.072], ["Bi", "1a", 0.4304, 0.1922, 0.7336], ["Bi", "1a", 0.7499, 0.4104, 0.327], ["P", "1a", 0.3911, 0.6506, 0.6555], ["P", "1a", 0.8098, 0.9665, 0.4295], ["O", "1a", 0.2112, 0.6411, 0.4251], ["O", "1a", 0.2132, 0.5123, 0.7303], ["O", "1a", 0.3527, 0.3189, 0.064], ["O", "1a", 0.5036, 0.8876, 0.8157], ["O", "1a", 0.5965, 0.0818, 0.4408], ["O", "1a", 0.6054, 0.5406, 0.6436], ["O", "1a", 0.6696, 0.7254, 0.2754], ["O", "1a", 0.8249, 0.3502, 0.0138], ["O", "1a", 0.9751, 0.0839, 0.3334], ["O", "1a", 0.9912, 0.9746, 0.6555]], "relaxed_in": "r²SCAN", "starting_structure": "a guess, made by putting other elements into another crystal's structure, and relaxing or resizing it with learned potentials"}, "values": {"host_band_gap_eV": 5.06, "stable_charges": [1, 0, -1], "transition_levels": [{"charges": "+1/0", "above_valence_band_eV": 3.41, "below_conduction_band_eV": 1.65}, {"charges": "0/-1", "above_valence_band_eV": 3.47, "below_conduction_band_eV": 1.59}]}, "ground_state": {"method": "r²SCAN", "program": "our DFT code", "energy_above_hull_meV_per_atom": 5, "magnetic_order": "none"}, "notes_on_the_results": {"notes": ["VASP then ran DD-RSH-CAM on three of the defect's structures and on the perfect cell, with the atoms held. Those are the states that were stable in r²SCAN or might become so, with any other spin that lay lowest in PBEsol but that neither of the two could hold, and the hybrid hasn't tested any other charge. The valence-band top is the perfect cell's highest level, moved by r²SCAN's step from its k-point to the true top, and the gap of 5.1 eV is DD-RSH-CAM's by our DFT code. These values leave out spin–orbit coupling, which narrows the ground state's gap by 0.46 eV. DD-RSH-CAM's share of exact exchange falls from 100% at short range to 23% at long range, which is the inverse of the crystal's electronic permittivity, and is half way between at 0.4 Å.", "As the Fermi level rises through the gap, the defect's charge goes from +1 to 0, then −1. (+1/0) lies 3.41 eV above the valence-band top and 1.65 eV below the conduction-band bottom. (0/−1) lies 3.47 eV above the valence-band top and 1.59 eV below the conduction-band bottom.", "Counting from the valence-band top, the study from r²SCAN's energies, in HSE06's gap of 3.7 eV, has (+1/0) at 2.44 eV; (0/−1) at 2.49 eV. That puts (+1/0) 1.28 eV and (0/−1) 1.23 eV below HSE06's conduction-band bottom.", "At a charge of +1, it has 5 O at 2.30 to 2.59 Å, 1 Ag at 2.62 Å, 1 P at 2.70 Å and 1 Bi at 2.78 Å. At a charge of 0, with one unpaired electron and 79% of the atoms' spin on one Bi, two Ag and one O, it has 3 O at 2.25 to 2.30 Å and 1 Ag at 2.57 Å, and one Ag atom has moved 1.3 Å away from it. At a charge of −1, it has 3 O at 2.26 to 2.36 Å and 1 Ag at 2.49 Å, and one Ag atom has moved 1.3 Å away from it.", "At a charge of −1, DD-RSH-CAM leaves a force of 0.8 eV/Å, net of any in the perfect cell, on an atom, so that state might gain up to some tenths of an eV by relaxing.", "The charge 0 is stable by only 0.03 eV, which is within this method's error, so it may not be stable at all. In our tests on nine oxides of Zn, Cd or main-group metals, DD-RSH-CAM's gap was always wider than the measured one, by 0.7 eV on average. So this gap may be too wide, and levels may lie nearer one edge or both than is given."], "on_the_method": {"known_error": "This sort of defect wasn't checked systematically, but donors' levels deeper than 0.1 eV were 0.4 eV from measured ones on average, and anion vacancies' 0.2 eV."}}, "run_times": {"this_property": ["Our DFT code, r²SCAN DFPT permittivity and Born charges with their ground state (16 atoms, 80 k-points, further k-points of its own for the field's response): 28 s on 16 vCPUs (AMD EPYC).", "Our DFT code, RPA@r²SCAN dielectric matrix at one q-point with its ground state (16 atoms, 4 k-points, 943 empty bands, 150 eV screening cutoff): 30 s on 16 vCPUs (AMD EPYC).", "Our DFT code, DD-RSH-CAM single point (16 atoms, 48 k-points): 2.3 min on 16 vCPUs (AMD EPYC).", "Our DFT code, DD-RSH-CAM's screened stand-in single point with band energies (16 atoms, 48 k-points, bands at 3 k-points): 3.4 min on 16 vCPUs (AMD EPYC).", "Our DFT code, r²SCAN single point (16 atoms, 48 k-points): 19 s on 4 vCPUs (AMD EPYC).", "Our DFT code, HSE06 single point with band energies (16 atoms, 48 k-points, bands at 3 k-points): 3.0 min on 16 vCPUs (AMD EPYC).", "Our DFT code, r²SCAN single point with band energies (16 atoms, 100 k-points, bands at 4 k-points): 12 s on 16 vCPUs (AMD EPYC).", "Our DFT code, r²SCAN DFPT Γ-point phonons, permittivity and Born charges with their ground state (16 atoms, 80 k-points, further k-points of its own for the field's response): 92 s on 16 vCPUs (AMD EPYC).", "pydefect, finite-size charge corrections, 12 runs: 2 to 3 s each on 4 vCPUs, summing to 33 s.", "Its runs, timed or not, include those on the perfect crystal, and the semilocal search for the defect's structures."]}}